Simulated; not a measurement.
{"formula": "TiNbPt14", "space_group": "P4/mmm", "property": "plasma frequency and Fermi velocity", "method": {"name": "r²SCAN", "program": "The DFT code and BoltzTraP2 26.3.1", "known_error": "In our tests on 28 metals, its plasma frequencies missed the measured ones by 13% in the median and were mostly too high, most of all in the magnets Fe and FeSn, at 1.7 and 2.6 times the measured."}, "notes": ["BoltzTraP2 interpolated the bands from 1326 irreducible k-points. The sums over the Fermi surface are at 300 K, without spin–orbit coupling. The plasma frequency is Drude's, unscreened. All electrons are taken to have one mean free path λ, which isn't calculated. Correlations that make electrons heavier are left out."], "values": {"plasma_frequency_eV": 4.52, "rms_fermi_velocity_1e5_m_per_s": 3.5, "resistivity_times_mean_free_path_1e-16_ohm_m2": 10.2, "lowest_plasma_frequency_eV": 3.66, "highest_plasma_frequency_eV": 4.89, "resistivity_times_mean_free_path_along_best_axis_1e-16_ohm_m2": 9.22, "resistivity_times_mean_free_path_along_worst_axis_1e-16_ohm_m2": 12.9}, "structure": {"cell": {"a": 5.557, "c": 7.94}, "sites": [["Ti", "1a", 0, 0, 0], ["Nb", "1c", 0.5, 0.5, 0], ["Pt", "1b", 0, 0, 0.5], ["Pt", "1d", 0.5, 0.5, 0.5], ["Pt", "2e", 0, 0.5, 0.5], ["Pt", "2f", 0, 0.5, 0], ["Pt", "8r", 0.2491, 0.2491, 0.2417]], "relaxed_in": "r²SCAN", "starting_structure": "a calculated one from the Alexandria database"}, "ground_state": {"method": "r²SCAN", "program": "dft", "energy_above_hull_meV_per_atom": 37, "magnetic_order": "none"}, "notes_on_the_results": {"notes": ["The plasma frequency is 4.89 eV in the ab plane and 3.66 along c, with a root mean square of 4.52. On their own k-mesh, these sums have 0.98 states per eV and atom at the Fermi level.", "The resistivity times λ is 9.22 × 10⁻¹⁶ Ω m² in the ab plane and 12.9 along c, with a harmonic mean of 10.2."]}, "run_times": {"this_property": ["r²SCAN single point with band energies, 11 runs (16 atoms, 245 k-points): from 14 s (bands at 40 k-points) to 65 s (bands at 540 k-points) on 16 vCPUs, summing to 6.7 min.", "BoltzTraP2, band interpolation and Boltzmann transport, 5 runs (16 atoms, 16 bands): from 7 s (40 irreducible k-points) to 19 s (1,326 irreducible k-points) on 4 vCPUs (Intel Xeon), summing to 49 s.", "Together these used 1.8 vCPU-hours."]}}